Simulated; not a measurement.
{"formula": "MgZnSe2", "space_group": "Pna2_1", "property": "point defect", "of": {"defect": "Mg on Zn's site"}, "method": {"name": "r²SCAN+rVV10 supercell at one k-point, searched from several starting structures in PBEsol, corrected for its size, and set against HSE06's band edges", "program": "VASP 6.6.1, with our DFT code for the band edges and the permittivity, and pydefect 0.10.1 for the correction"}, "notes": ["Charges from +2 to −2 were calculated, in a supercell of 48 atoms whose images lie 9.7 Å apart. There, at one mean-value k-point, away from Γ, VASP relaxed 17 defect structures with PBEsol, and then, with r²SCAN+rVV10, the best at each charge that the defect held. A relaxation stops, often at its first step in the second functional, once it is predicted to gain under 4 meV more in the first or 8 meV in the second, and that gain is counted. One that runs out of steps may have up to 50 meV left. The size correction (after Kumagai and Oba) uses a static permittivity of 7.7 to 8.1 by axis.", "An electron that might trap itself beside it wasn't sought. Only the nearest neighbours are listed, so longer bonds may be left out. HSE06 often makes so wide a gap too narrow, by a few tenths of an eV or, in the widest, by over 2 eV, so levels may lie further from one edge or both than is given, and one just inside the true gap may be missed. The edges' error also passes into the formation energies of charged states, and of those with a shallow or localised carrier.", "The remaining notes are on the crystal's structure and ground state.", "The gap in r²SCAN+rVV10 is typically 20 to 30% too narrow, by our tests."], "caution": "Some of these results are doubtful; see the notes after them.", "values": {"host_band_gap_eV": 3.12, "stable_charges": [0], "transition_levels": [], "formation_energy_with_fermi_level_at_valence_band_top_eV": {"0": 0.01}, "formation_energy_with_fermi_level_in_mid_gap_eV": 0.01, "growth_for_these_energies": {"favours_the_defect": "most", "chemical_potentials_from_elements_at_0_K_eV": {"Mg": -1.29, "Zn": 0.0}, "in_equilibrium_with": ["the phases into which the crystal would decompose, in its place", "solid MgSe from the Materials Project", "solid ZnSe from the Materials Project"]}}, "structure": {"cell": {"a": 7.081, "b": 8.201, "c": 6.677}, "sites": [["Mg", "4a", 0.0867, 0.1235, 0], ["Zn", "4a", 0.0802, 0.6258, 0.0021], ["Se", "4a", 0.0743, 0.6182, 0.3691], ["Se", "4a", 0.0912, 0.1324, 0.3847]], "relaxed_in": "r²SCAN+rVV10", "starting_structure": "a calculated one from the Alexandria database"}, "ground_state": {"method": "r²SCAN+rVV10", "program": "our DFT code", "energy_above_hull_meV_per_atom": 24, "magnetic_order": "none"}, "notes_on_the_results": {"notes": ["Aligned by the mean electrostatic potential, HSE06's valence-band top lies 0.33 eV below r²SCAN+rVV10's, and its conduction-band bottom 0.15 eV above r²SCAN+rVV10's, whose gap is 2.64 eV with the supercell's settings. Unless it is said below, a deep level stays put while those edges move, so its depth changes by that edge's shift.", "The defect is neutral at every Fermi level, with no level in the gap.", "At a charge of 0, it has 4 Se at 2.55 Å, where Zn had 4 Se at 2.45 Å.", "These energies put the crystal 24 meV per atom above its competing phases of other formulas, which is within the functional's error, so it is taken as level with them, which narrows the chemical potentials' range or fixes them.", "With the Fermi level at the valence-band top, the formation energy is 1.23 eV at a charge of +2 and 8.51 eV at −2. By these runs those charges are never stable, and in a larger cell the defect may not keep them."], "on_the_method": {"known_error": "This sort of defect wasn't checked systematically, but donors' levels deeper than 0.1 eV were 0.4 eV from measured ones on average, and anion vacancies' 0.6 eV; formation energies were 0.5 eV off for Schottky and Frenkel pairs, nearly all in halides, and a like calculation of neutral oxygen vacancies was 0.8 eV off."}}, "run_times": {"this_property": ["Our DFT code, r²SCAN single point, 2 runs (16 atoms): 19 s (36 k-points) and 34 s (96 k-points) on 4 vCPUs (AMD EPYC).", "Our DFT code, r²SCAN single point with band energies (16 atoms, 36 k-points, bands at 72 k-points): 19 s on 16 vCPUs (AMD EPYC).", "Our DFT code, r²SCAN single point with band energies (16 atoms, 36 k-points, bands at 5 k-points): 22 s on 4 vCPUs (AMD EPYC).", "Our DFT code, HSE06 single point (16 atoms, 36 k-points): 2.2 min on 16 vCPUs (AMD EPYC).", "Our DFT code, r²SCAN single point with band energies (16 atoms, 54 k-points, bands at 4 k-points): 27 s on 4 vCPUs (AMD EPYC).", "Our DFT code, r²SCAN DFPT Γ-point phonons, permittivity and Born charges with their ground state (16 atoms, 48 k-points, further k-points of its own for the field's response): 2.1 min on 16 vCPUs (AMD EPYC).", "pydefect, finite-size charge corrections, 19 runs: 3 to 6 s each on 4 vCPUs (AMD EPYC), summing to 67 s.", "Its runs, timed or not, include those on the perfect crystal, and any on an element, but not those behind its hull of competing phases."]}}